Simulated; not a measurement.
{"formula": "Ba2YWO6", "space_group": "C2/m", "property": "surface energy and band edges", "of": {"face": "(1 1 -1)", "termination": "half a plane of Y, with BaO2 at 1.22 Å beneath it as cut"}, "method": {"name": "r²SCAN+U (U = 3 eV on W) on a slab", "program": "dft"}, "notes": ["The cut leaves half of one plane on each side, and a face that ends in a whole plane can have very different values.", "The cut breaks 19.5 Ba–O (2.85 to 3.12 Å) and 9.8 Y–O (2.23 to 2.25 Å) bonds per nm², for the two new faces together.", "In the slab's middle, the orbitals that have a U started from the crystal's own filling. Near its faces they went on from a thinner slab's, which had started from that too. The free atoms were slightly shaken. The outer ions' other fillings weren't searched, and one may lie lower.", "The slab is bare and stoichiometric. A learned potential (PET-OMat) chose its cut and starting positions, from which r²SCAN+U relaxed it, with its middle held.", "The values leave out spin–orbit coupling.", "The remaining notes are on the crystal's structure and ground state.", "The gap in r²SCAN+U may be too narrow, but a U on Mo or W can also open a gap in a crystal that is really a metal.", "The magnetic orders were compared without spin–orbit coupling, which is strong on W, and can change which is lowest.", "r²SCAN+U can choose the wrong magnetic order, or give one to a crystal that really has none.", "A U can give moments to a compound with one d electron that really has none, as it does the metal SrVO₃, and VO₂, whose ions really pair."], "caution": "Some of these results are doubtful; see the notes after them.", "values": {"surface_energy_J_per_m2": null, "ionisation_energy_eV": null, "electron_affinity_eV": null}, "structure": {"cell": {"a": 8.467, "b": 8.5, "c": 5.923, "beta": 135.49}, "sites": [["Ba", "4g", 0, 0.2512, 0], ["Y", "2c", 0, 0, 0.5], ["W", "2d", 0, 0.5, 0.5], ["O", "4h", 0, 0.2623, 0.5], ["O", "4i", 0.2496, 0, 0.04], ["O", "4i", 0.2832, 0, 0.5416]], "relaxed_in": "r²SCAN+U (U = 3 eV on W)", "starting_structure": "a calculated one from the Alexandria database", "slab": {"atoms": 100, "thickness_A": 24.3, "surface_cell": {"a": 5.94, "b": 10.36, "gamma": 90.6}}}, "ground_state": {"method": "r²SCAN+U", "program": "dft", "energy_above_hull_meV_per_atom": 0, "magnetic_order": "antiferromagnetic"}, "notes_on_the_results": {"notes": ["Those differ slightly, which adds to the error of any difference between the runs, and can by itself fail a check.", "The slab, or the cell that it's set against, may not have kept the crystal's state of spins and orbitals, since the slab has under a quarter of that cell's gap. So its figures are unreliable, and none is given as a value.", "The remaining notes are on the crystal's structure and ground state.", "The lowest calculated mixture of competing phases rests on the fitted energy of W, with which that metal's compounds are usually off by 0.1 eV for each of its atoms, and seldom by over 0.3. Alloys and other metal-rich compounds of W are left out in r²SCAN+U, and one of them might lower the mixture."], "on_the_method": {"known_error": "None applies, since it gives no value."}}, "run_times": {"this_property": ["The learned potential PET-OMat, first guess at the structure, which DFT may not use (20 atoms): 10 s on 4 vCPUs (AMD EPYC).", "The learned potential PET-OMat, screening and relaxations of candidate slabs, 4 runs: from 83 s (at most 96 atoms, 1 face) to 10 min (at most 200 atoms, 3 faces) on 16 vCPUs (AMD EPYC), summing to 18 min.", "r²SCAN+U single point, 14 runs (spin-polarised): from 7 s (20 atoms, 40 k-points) to 5.4 min (60 atoms, 15 k-points, cell with vacuum) on 16 vCPUs, summing to 27 min.", "r²SCAN+U single point (100 atoms, 60 k-points, spin-polarised, cell with vacuum): 48 min on 32 vCPUs (Intel Xeon).", "r²SCAN+U relaxation in a fixed cell, 10 runs (spin-polarised): from 38 s (20 atoms, 48 k-points, 5 steps) to 29 min (100 atoms, 12 k-points, cell with vacuum, 9 steps) on 16 vCPUs, summing to 53 min.", "r²SCAN+U single point with band energies, 3 runs (spin-polarised): from 13 s (20 atoms, 24 k-points, bands at 1 k-point) to 14 min (100 atoms, 15 k-points, bands at 22 k-points, cell with vacuum) on 16 vCPUs (Intel Xeon), summing to 21 min.", "HSE06 single point with band energies, 2 runs (20 atoms, 24 k-points, bands at 3 k-points, spin-polarised): 72 to 93 s each on 16 vCPUs (Intel Xeon).", "PBEsol+U single point, 2 runs (20 atoms, 8 k-points, spin-polarised): 11 to 12 s each on 4 vCPUs (AMD EPYC).", "PBEsol+U search for the lowest filling of the orbitals (20 atoms, 8 k-points, spin-polarised, light settings): 83 s on 4 vCPUs (AMD EPYC).", "HSE06 single point (40 atoms, 9 k-points, spin-polarised, cell with vacuum): 2.0 h on 16 vCPUs (Intel Xeon).", "r²SCAN+U single point, with its SCF unconverged, 2 runs (100 atoms, 8 k-points, spin-polarised, cell with vacuum): 68 to 77 min each on 16 vCPUs (Intel Xeon).", "r²SCAN+U single point, out of memory (100 atoms, 8 k-points, spin-polarised, cell with vacuum): 10 s on 32 vCPUs (Intel Xeon).", "r²SCAN+U single point (100 atoms, 8 k-points, spin-polarised, cell with vacuum): 57 min on 16 vCPUs (Intel Xeon).", "Together these used 144 vCPU-hours.", "These runs were for 5 cuts of its faces together."]}}